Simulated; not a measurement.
{"fragment": "CHCCCC", "formula": "C5H", "face": "RuAl(110)", "about": "Part of a network of reactions for the thermal atomic layer deposition of RuAl on itself. The slab was cut from the crystal at rev-vdW-DF2's lattice (a = 2.993 Å), and is 6.3 Å thick, with its lowest 50% of atoms held and Al and Ru outermost. In rev-vdW-DF2 its surface energy is 42% above that of the lowest face that was tried, (100), at chemical potentials midway between those of the film's equilibria with its two neighbouring solids. In rev-vdW-DF2's tests of this slab with Cl, CO and an adatom, a finer k-mesh than the energies' moved an energy of adsorption by up to 0.007 eV (0.4%), a wider cell (where the site was the same) by 0.01 eV (0.6%), and more held layers by 0.05 eV (2.7%), where the percentages are of those energies' mean size. The clean slab has no moment in rev-vdW-DF2, but r²SCAN+rVV10 has a magnetic state that is 1 meV an atom lower, which isn't used.", "method": "Plane-wave PAW DFT. rev-vdW-DF2 made the structures and vibrations, from starts that learned potentials proposed, and r²SCAN+rVV10, optB88-vdW and RPBE are single points on those structures. optB88-vdW is close kin to rev-vdW-DF2, so their agreement shows little, and RPBE has no dispersion, so it binds large fragments too weakly. A star marks what is adsorbed. Each fragment is alone in its cell on a clean face, where a film that grows is crowded and rough. Energies are electronic, with no zero-point energy unless they say so. The slab is Al32Ru32, with its lowest 32 atoms held, in a cell of 1.01 nm² by 22.5 Å, with a dipole correction. Its k-mesh is 2×2 shifted for structures and 3×3 for energies, which are extrapolated from a Gaussian smearing of 0.2 eV. Each energy had a search for lower electronic states. rev-vdW-DF2's also tested for a magnet, and the other methods have spin only where it found one. Free molecules and solids were relaxed in rev-vdW-DF2 too, in cells and meshes of their own, and each method has one cutoff for them and the slab. Atoms count as bonded within 1.22 times the sum of their covalent radii plus 0.1 Å, and hollows of different stacking aren't told apart. Wavenumbers are with the slab held still, so by the reduced mass the stretch of a bond to one of its atoms is too low, by up to about half where that atom is much the lighter.", "search": "The learned potential PET-MAD relaxed 112 starts, which were made by docking it at random sites. It then tried 96 changes to the lowest. Another learned potential relaxed 144 more starts. DFT relaxed 5 of the proposed structures.", "known_errors": ["Against 9 binding energies of H, O and small molecules on Ru, Rh and Ir, derived from measurements, the mean absolute error was 0.33 eV (29% of the mean size) in rev-vdW-DF2, 0.49 (43%) in r²SCAN+rVV10, 0.33 (29%) in optB88-vdW and 0.29 (25%) in RPBE. In rev-vdW-DF2, all of them were too strong. RPBE's error is mostly that of NH₃ and two alkanes, which it binds too weakly or not at all. In rev-vdW-DF2, 7 differences between them of over 0.2 eV (0.61 on average) were 25% off, and 100% had the right sign. So rev-vdW-DF2 missed our pass mark (0.2 eV and 25%, with differences under 50% off and 85% right in sign). Trends between faces are barely tested. No measured case had a halogen, a precursor or a large ligand, or was on Mo or a compound.", "A random 75 early fragments were searched again, about three times as hard and from another seed. In rev-vdW-DF2 that found a state over 0.1 eV lower (3% of a mean formation energy) in 6 of them, by at most 0.8 eV. The larger ones among them had had about 50 to 65 starts on PET-MAD, where later ones have 112."], "first_starts_that_became_something_else_on_PET-MAD": {"cyclo[C(C)CCCH]*": 1, "CCHCCC*": 1, "[CH][C]1[C]2[C][C]12*": 1}, "formation_energy_eV": {"reaction": "5 CH4(g) → CHCCCC* + 9.5 H2(g)", "rev-vdW-DF2": 7.15, "r²SCAN+rVV10": 7.71, "optB88-vdW": 7.33, "RPBE": 8.77, "range": "1.62 eV, 21% of their mean size (0.56 eV without RPBE)", "signs": "agree"}, "in_rev-vdW-DF2": {"bonded": "C to 1 Al and 2 Ru (×3); C to 1 Al and 1 Ru; C to 2 Al and 1 Ru", "bonds_to_the_slab_Å": {"C1–Ru(s)": [1.97, 2.07], "C1–Al(s)": [2.11], "C2–Ru(s)": [2.22], "C2–Al(s)": [2.26], "C3–Ru(s)": [2.18], "C3–Al(s)": [2.45, 2.51], "C4–Ru(s)": [2.11, 2.27], "C4–Al(s)": [2.18], "C5–Ru(s)": [2.08, 2.24], "C5–Al(s)": [2.22]}, "own_bonds_Å": {"C1–C2": 1.35, "C2–C3": 1.38, "C3–C4": 1.42, "C4–C5": 1.4, "C5–H6": 1.09}, "bader_charge_e": -2.3, "bader_charges_e": {"C1": -0.63, "C2": -0.39, "C3": -0.26, "C4": -0.55, "C5": -0.57, "H6": 0.1}, "work_function_eV": {"clean": 4.91, "with_it": 4.9}, "d_band_centre_of_the_bonded_atoms_when_clean_eV": -0.83, "largest_move_of_a_slab_atom_Å": 0.24, "wavenumbers_cm-1": "218 264 279 295 341 375 428 472 490 517 529 716 774 971 1161 1366 1497 3035", "poses_and_their_eV_above_it_on_the_structures_mesh": [["C to 1 Al and 2 Ru (×3); C to 1 Al and 1 Ru; C to 2 Al and 1 Ru", 0.0], ["C to 1 Al and 2 Ru (×2); C to 1 Al and 1 Ru (×2); C to 2 Ru", 0.07], ["C to 1 Al and 2 Ru (×3); C to 1 Al (×2)", 0.2], ["C to 1 Al and 2 Ru (×4); C to 1 Al", 0.33]], "structure_Å": "C1 0.00 0.00 1.26; C2 0.00 -1.31 1.59; C3 0.79 -2.44 1.67; C4 0.63 -3.84 1.48; C5 1.58 -4.87 1.55; H6 2.10 -5.16 2.47; Al(s) 1.36 -0.80 -0.15; Ru(s) 0.32 1.57 0.12; Ru(s) -1.51 -0.77 0.06; Al(s) -0.73 -3.20 -0.09; Ru(s) 2.14 -3.22 0.14; Ru(s) 0.27 -5.59 0.10; Al(s) 2.92 -5.73 0.00"}, "run_times": ["a search for a fragment's poses with the learned potential PET-MAD (70 atoms): 386 s on 16 vCPUs (AMD EPYC).", "relaxations with a learned potential, and not DFT (70 atoms): 16 s on one shared H100.", "rev-vdW-DF2 relaxation of a slab, 6 runs (64 to 70 atoms): 22 to 450 s each on 16 vCPUs (AMD EPYC, Intel Xeon).", "rev-vdW-DF2 single point on a slab, with a search for lower electronic states, 4 runs (64 to 70 atoms): 40 to 566 s each on 16 vCPUs (AMD EPYC, Intel Xeon).", "r²SCAN+rVV10 single point on a slab, with a search for lower electronic states, 2 runs (64 to 70 atoms): 60 to 89 s each on 16 vCPUs (AMD EPYC).", "optB88-vdW single point on a slab, with a search for lower electronic states, 2 runs (64 to 70 atoms): 61 to 96 s each on 16 vCPUs (Intel Xeon).", "RPBE single point on a slab, with a search for lower electronic states, 2 runs (64 to 70 atoms): 22 to 27 s each on 16 vCPUs (AMD EPYC, Intel Xeon).", "rev-vdW-DF2 force constants of an adsorbate by finite differences in the DFT code (70 atoms): 609 s on 16 vCPUs (Intel Xeon)."]}